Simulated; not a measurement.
{"formula": "Al3Si2O7(OH)3", "space_group": "P-1", "property": "orbital make-up of the electronic states", "method": {"name": "r²SCAN, with Löwdin's projections of the states", "program": "our DFT code", "known_error": "In our tests on 61 crystals, our DFT code and VASP agreed within 0.05 eV on a centre and 1 point on a share nine times in ten, but another choice of orbitals often changes a share by 10 to 60% of itself, and typically moves a centre by 0.1 eV, or by 0.3 for an early metal's d and 0.7 for a metal's p."}, "notes": ["Our DFT code projects the states on free atoms' orbitals, made orthogonal by Löwdin's method, and our own script averages over energy, so counts and shares are approximate.", "A shell's centre is the mean energy of the middle 80% of its filled states, over all its element's atoms, and its marks are the means around their 10% and 90% points. Its count includes its share of the bonds, so a formally empty shell has one too.", "What a shell has below the lowest energy that is counted, as in the 2s bands of N, O and F, is left out, so its count can be short.", "Energies are from the valence-band top, and states are counted down to −12 eV. A shell may have gaps between its marks, so its centre is a mean and needn't be a level. Weight in a distant band can pull a mark far out, and the centre too.", "The shares of the highest filled and the lowest empty state are means over any states that are degenerate with them. Those within 0.3 eV can differ, since a flatter band nearby can outweigh that state.", "The remaining notes are on the crystal's structure and ground state.", "The gap in r²SCAN is typically 20 to 30% too narrow, by our tests."], "caution": "Some of these results are doubtful; see the notes after them.", "structure": {"cell": {"a": 6.096, "b": 7.276, "c": 7.722, "alpha": 64.41, "beta": 88.66, "gamma": 87.02}, "sites": [["Al", "2i", 0.1472, 0.1512, 0.3963], ["Al", "2i", 0.2849, 0.2526, 0.0082], ["Al", "2i", 0.3519, 0.3489, 0.6059], ["H", "2i", 0.1108, 0.5017, 0.1292], ["H", "2i", 0.1979, 0.7668, 0.0127], ["H", "2i", 0.3804, 0.996, 0.8688], ["Si", "2i", 0.1413, 0.7781, 0.2944], ["Si", "2i", 0.3655, 0.7258, 0.7102], ["O", "2i", 0.0697, 0.756, 0.0983], ["O", "2i", 0.0716, 0.282, 0.5636], ["O", "2i", 0.1387, 0.3609, 0.153], ["O", "2i", 0.1587, 0.888, 0.6035], ["O", "2i", 0.2115, 0.011, 0.232], ["O", "2i", 0.2968, 0.4902, 0.772], ["O", "2i", 0.3418, 0.6105, 0.3976], ["O", "2i", 0.3601, 0.1381, 0.8473], ["O", "2i", 0.4265, 0.2174, 0.4404], ["O", "2i", 0.4336, 0.7526, 0.8999]], "relaxed_in": "r²SCAN", "starting_structure": "a measured one from the Crystallography Open Database"}, "values": {"filled_shells": {"Al 3p": {"electrons_per_atom": 0.7, "centre_eV": -4.04, "lower_mark_eV": -6.8, "upper_mark_eV": -1.9}, "H 1s": {"electrons_per_atom": 0.3, "centre_eV": -6.38, "lower_mark_eV": -7.7, "upper_mark_eV": -3.6}, "Si 3p": {"electrons_per_atom": 0.9, "centre_eV": -4.41, "lower_mark_eV": -6.6, "upper_mark_eV": -2.1}, "O 2p": {"electrons_per_atom": 5.2, "centre_eV": -2.82, "lower_mark_eV": -6.5, "upper_mark_eV": -0.5}}, "shares_within_0.3_eV_of_the_valence_band_top_percent": {"O 2p": 98, "the rest": 1}, "shares_within_0.3_eV_of_the_conduction_band_bottom_percent": {"H 1s": 13, "Al 3p": 3, "O 2p": 3, "Si 3p": 1, "the rest": 80}, "shares_of_the_highest_filled_state_percent": {"O 2p": 98, "the rest": 1}, "shares_of_the_lowest_empty_state_percent": {"H 1s": 14, "O 2p": 1, "the rest": 85}}, "ground_state": {"method": "r²SCAN", "program": "our DFT code", "energy_above_hull_meV_per_atom": 11, "magnetic_order": "none"}, "notes_on_the_results": {"notes": ["The rest of the states lies in shells that aren't named, such as most elements' outer s, or in no orbital, as between the atoms. At the conduction-band bottom it is so large that the named shells are a poor description.", "The remaining notes are on the crystal's structure and ground state.", "The crystal's relaxation began in space group P1 with 36 atoms in the primitive cell, and ended within 0.03 Å of the higher symmetry of space group P-1."]}, "run_times": {"this_property": ["Our DFT code, r²SCAN single point with density of states (36 atoms, 4×4×4 k-mesh, 648-point k-mesh for the density of states): 2.5 min on 16 vCPUs (AMD EPYC)."]}}